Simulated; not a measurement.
{"formula": "Zr2Co3Ru", "space_group": "P6_3/mmc", "property": "plasma frequency and Fermi velocity", "method": {"name": "r²SCAN", "program": "The DFT code and BoltzTraP2 26.3.1", "known_error": "In our tests on 28 metals, its plasma frequencies missed the measured ones by 13% in the median and were mostly too high, most of all in the magnets Fe and FeSn, at 1.7 and 2.6 times the measured."}, "notes": ["BoltzTraP2 interpolated the bands from 1293 irreducible k-points. The sums over the Fermi surface are at 300 K, without spin–orbit coupling. The plasma frequency is Drude's, unscreened. All electrons are taken to have one mean free path λ, which isn't calculated. Correlations that make electrons heavier are left out.", "These are the figures of the magnetic order that is given, and can change much with that order.", "The remaining notes are on the crystal's structure and ground state.", "r²SCAN puts the magnetic metals Cr, Fe and Co too low in energy beside many of their compounds, so one that has been made can seem unstable, most of all where that element is among its competing phases.", "r²SCAN can give a metal moments that are too large, or that the real one lacks, and can choose the wrong order."], "caution": "The crystal's structure or ground state is in some doubt; see the notes after the results.", "values": {"plasma_frequency_eV": 2.18, "rms_fermi_velocity_1e5_m_per_s": 1.79, "resistivity_times_mean_free_path_1e-16_ohm_m2": 20.3, "lowest_plasma_frequency_eV": 2.16, "highest_plasma_frequency_eV": 2.21, "resistivity_times_mean_free_path_along_best_axis_1e-16_ohm_m2": 19.9, "resistivity_times_mean_free_path_along_worst_axis_1e-16_ohm_m2": 21.1}, "structure": {"cell": {"a": 4.847, "c": 8.613}, "sites": [["Zr", "4f", "1/3", "2/3", 0.0718], ["Co", "6h", 0.8297, 0.6594, 0.25], ["Ru", "2a", 0, 0, 0]], "relaxed_in": "r²SCAN", "starting_structure": "a calculated one from the Alexandria database"}, "ground_state": {"method": "r²SCAN", "program": "dft", "energy_above_hull_meV_per_atom": 112, "magnetic_order": "antiferromagnetic", "kind_of_order_is_decided_in_this_method": false}, "notes_on_the_results": {"notes": ["The plasma frequency is 2.16 eV in the ab plane and 2.21 along c, with a root mean square of 2.18. On their own k-mesh, these sums have 0.82 states per eV and atom at the Fermi level.", "The resistivity times λ is 19.9 × 10⁻¹⁶ Ω m² in the ab plane and 21.1 along c, with a harmonic mean of 20.3.", "The remaining notes are on the crystal's structure and ground state.", "Another structure of this formula, one built by analogy with a form of Zr₂FeCo₃, in space group R-3m, lies 13 meV per atom below the crystal.", "The magnetic order is undecided, since the lowest states are too close to rank with confidence.", "In its magnetic order, a distortion shifts atoms by up to 0.02 Å, which is averaged out in the structure that is given."]}, "run_times": {"this_property": ["r²SCAN single point with band energies, 20 runs (24 atoms, 300 k-points, spin-polarised): from 48 s (bands at 88 k-points) to 2.4 min (bands at 215 k-points) on 16 vCPUs, summing to 36 min.", "BoltzTraP2, band interpolation and Boltzmann transport, 5 runs (24 atoms, 36 bands): from 8 s (27 irreducible k-points) to 26 s (1,293 irreducible k-points) on 4 vCPUs (AMD EPYC), summing to 62 s.", "Together these used 9.6 vCPU-hours."]}}